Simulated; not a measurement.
{"material": "amorphous Ti₆₇Si₂₁Hf₁₂ oxide", "nominal_atomic_percent": {"Hf": 4.0, "O": 66.67, "Si": 7.0, "Ti": 22.33}, "how_its_cells_were_made": "The learned potential PET-MAD-S 1.6 cooled 6 melts of about 100 atoms (starting temperature 2800 to 3300 K) at 62 to 72 K/ps, with its pressure corrected to DFT's, to 45% of their starting temperature, and then to 300 K in a few ps. VASP, in r²SCAN+rVV10 without spin, then relaxed each glass's atoms and volume at 0 K. Springs kept the hot anions from pairing. So fast a quench leaves more disorder than a real glass has, and the composition may really crystallise or unmix.", "cell": "Number 2 of 6. One cell's values scatter about the glass's.", "atoms_in_the_cell": {"Hf": 4, "O": 66, "Si": 7, "Ti": 22}, "structure": {"method": "A learned potential's quench, last relaxed in r²SCAN+rVV10 by our DFT code.", "cubic_cell_side_angstrom": 10.529, "positions_angstrom": {"Hf": [[4.02, 4.6, 4.3], [1.52, 8.12, 8.68], [8.72, 7.66, 8.41], [9.75, 6.46, 0.68]], "O": [[3.68, 7.36, 1.79], [2.3, 8.87, 6.73], [7.62, 9.03, 9.35], [4.24, 1.4, 4.5], [1.91, 7.44, 4.56], [7.41, 7.0, 4.65], [6.79, 1.42, 9.37], [2.85, 9.81, 1.39], [8.62, 3.95, 6.36], [7.82, 6.76, 10.38], [2.52, 7.34, 10.28], [1.98, 6.45, 7.62], [8.76, 3.04, 8.76], [9.31, 5.5, 8.73], [10.28, 7.85, 9.73], [5.44, 9.84, 0.3], [6.62, 8.37, 2.59], [4.69, 1.71, 1.3], [10.42, 7.91, 7.2], [8.05, 8.87, 6.74], [0.9, 6.85, 1.84], [5.78, 3.47, 4.62], [7.33, 6.44, 7.39], [9.54, 2.08, 2.27], [6.07, 0.32, 2.8], [4.01, 2.43, 6.96], [2.18, 3.96, 1.04], [4.93, 7.92, 6.72], [0.37, 4.2, 3.16], [4.27, 3.55, 2.63], [0.12, 5.47, 5.31], [0.02, 2.09, 4.89], [7.82, 0.08, 1.02], [7.04, 2.43, 2.05], [9.17, 6.05, 2.73], [9.27, 0.48, 8.96], [8.84, 8.23, 1.49], [10.33, 10.19, 5.78], [6.49, 9.5, 5.04], [4.13, 4.81, 7.86], [1.33, 10.15, 9.11], [10.11, 7.82, 4.27], [8.67, 9.91, 3.73], [7.55, 1.41, 4.51], [0.84, 5.42, 10.26], [4.72, 6.41, 4.47], [7.89, 1.28, 6.88], [3.64, 8.9, 8.85], [2.1, 1.01, 5.96], [8.34, 3.81, 4.03], [4.29, 5.13, 0.48], [1.32, 10.33, 3.74], [6.77, 5.08, 1.78], [1.07, 3.73, 8.04], [5.51, 7.51, 0.08], [0.42, 2.37, 10.37], [2.55, 4.3, 5.52], [4.28, 9.1, 3.8], [2.6, 5.6, 3.1], [9.39, 4.31, 0.81], [6.56, 4.64, 9.41], [6.33, 3.4, 7.3], [4.4, 10.46, 6.74], [4.44, 2.83, 9.51], [0.29, 10.32, 1.25], [1.83, 1.68, 2.16]], "Si": [[3.7, 1.18, 6.02], [8.15, 1.54, 8.5], [3.88, 9.02, 7.24], [1.63, 0.05, 2.13], [0.83, 0.73, 5.03], [4.83, 3.35, 8.02], [5.83, 9.42, 3.53]], "Ti": [[5.33, 2.1, 3.17], [7.79, 4.66, 8.03], [3.89, 8.6, 0.31], [6.11, 5.75, 0.22], [8.18, 10.35, 5.54], [3.86, 3.35, 0.7], [6.19, 0.92, 0.49], [0.67, 8.44, 5.68], [0.18, 0.48, 10.05], [10.0, 3.87, 4.89], [7.17, 8.59, 0.47], [8.49, 7.74, 3.26], [10.47, 4.03, 9.37], [7.28, 2.91, 5.59], [0.67, 6.17, 3.64], [8.21, 0.86, 2.64], [6.67, 7.7, 6.08], [8.17, 4.02, 2.19], [0.59, 2.94, 1.73], [2.39, 4.81, 7.27], [2.4, 5.95, 1.04], [3.52, 7.45, 3.63]]}}, "density": {"method": "The volume that VASP's r²SCAN+rVV10 gave after the learned potential's quench.", "known_error": "It was 4% from the measured density (root mean square) in 45 oxide glasses and dense films.", "g_per_cm3": 4.3}, "thermal_conductivity": {"method": "Calculated by the harmonic theory of Allen and Feldman, in r²SCAN+rVV10 without spin, by our plane-wave PAW DFT code. That relaxed the cell's atoms again at its volume, to 0.003 eV/Å, and found its force constants by perturbation theory, at 500 eV and Γ. They were interpolated to 4×4×4 wavevectors, with the long-ranged forces of the Born charges. A mode's diffusivity sums its couplings to the others by the heat flux, and we gave that sum's delta function a Gaussian's standard deviation of 1.3 meV, which is four spacings of the lower half of the modes. The modes have Bose–Einstein statistics, and the structure is frozen at every temperature. Anharmonicity, the long free paths of sound waves, any electrons' heat and a film's interfaces are left out.", "known_error": "It usually reads low, and it failed its check on films. For about 55 bulk oxide glasses at room temperature, it gave a median 0.8 of the measured value, and 0.65 to 1.1 for eight in ten. About a quarter of those were measured as diffusivities, which we multiplied by our own heat capacities. For 19 oxide and nitride films the median was 0.8 too, but that range was 0.5 to 1.6, and it predicted the changes between one laboratory's films no better than assuming none. In–Zn and In–Ga–Zn oxides read 0.45 to 0.75, and no oxide of Hf or Zr could be checked. Other temperatures are nearly unchecked, and the cold values can be much lower still, as Si₃N₄'s was at 100 K.", "at_300_k_w_per_m_k": 1.01, "along_x_y_and_z_at_300_k_w_per_m_k": [1.02, 0.977, 1.04], "by_temperature_w_per_m_k": {"100 K": 0.443, "150 K": 0.655, "200 K": 0.812, "250 K": 0.926, "300 K": 1.01, "400 K": 1.12, "500 K": 1.18, "600 K": 1.22}}, "dielectric_response": {"method": "Perturbation theory in r²SCAN+rVV10 by our DFT code, on a shifted 2×2×2 mesh, with the ions' part from the harmonic modes at Γ. One soft mode can dominate that part in a cell.", "known_error": "These weren't themselves checked against measurements. In 356 oxide cells both constants were a median 2% above those of a method in VASP, whose static constant erred by about 25% against measured oxides. That one was 1.6 to 1.8 times too high for five of nine films with much La or Zr, and only 0.4 to 0.6 of the four highest measured constants, those of Nb₂O₅, SrTa₂O₆, LaLuO₃ and a bismuth borate.", "electronic_dielectric_constant": 4.59, "static_dielectric_constant": 18.2, "mean_born_charges_e": {"Hf": 5.14, "O": -2.39, "Si": 4.06, "Ti": 4.94}}, "run_times": ["r²SCAN+rVV10 relaxation, perturbation theory with a field and Allen–Feldman sums in our DFT code (99 atoms): 557 s on 16 vCPUs (AMD EPYC)."]}